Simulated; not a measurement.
{"material": "amorphous Nb₀.₇Hf₀.₃O₂.₃₅ on 4H-SiC", "family": "amorphous insulators on GaN and silicon carbide", "design": {"channel": "4H-SiC", "host": "Nb", "guest": "Hf", "share": 0.3, "nitrogen": 0}, "what": "one periodic stack of amorphous Nb₀.₇Hf₀.₃O₂.₃₅ and 4H-SiC(0001), with two interfaces", "formula": "Hf8Nb20C120H24O78Si120", "method": "Quenched from the melt with the learned potential PET-MAD, and partly relaxed in r²SCAN with the channel's inner planes held. The barriers use this stack's line-up, HSE06 edges for the channel, and dielectric-dependent PBE0 edges for the vibrating glass. The channel is two mirrored halves, whose backs are capped with hydrogen and face each other across a gap.", "check_against_measurements": {"summary": "Barriers for holes were compared with 18 photoemission values from three groups, mostly of simple oxides on GaN. A change of insulator within one group's values was 0.63 eV off, against 1.03 eV for predicting no change, but among the metal oxides alone it was hardly better than predicting no change. Barriers for electrons failed the same check (1.6 eV off, no better than no change), and oxynitrides, the interface's own dipole and the other properties are unchecked.", "properties": {"barrier for holes": {"bar": "missed, with an error in a change of 0.63 eV, where 0.5 was allowed and predicting no change gives 1.03", "least_change_taken_as_resolved": "0.65 eV"}}, "failed": {"barrier for electrons": "an error in a change of 1.63 eV, against a bar of 0.50 and 1.60 for predicting no change"}}, "known_limit": "Against 12 measured cases on GaN and SiC, ten of this method's conduction edges were within about 0.8 eV, as often high as low. MgO's was about 3 eV too low, and that of an oxide of Al and Ti 1.5 eV too high. So a change in the barrier for electrons between insulators was no better than predicting none.", "caveats": ["By our own rule, a cell is partly crystallised if its cations' strongest Bragg peak is over half a perfect crystal's. Glassy ones have 0.15 to 0.4 of it, and some lie between.", "The hybrid's gaps of these glasses can miss those of real films by about 2 eV either way. Silica's is 9.9 eV against a measured 8.9 (Afanas'ev and Stesmans, 2000), and MgO's barriers on GaN are 2.3 eV for holes and 0.1 for electrons, against a measured 1.2 and 2.8 (Supardan and colleagues, 2019)."], "quench_ps": 13.8, "partly_crystallised": false, "strongest_bragg_peak_of_the_cations": 0.308, "barriers_ev": {"electrons": 0.246, "holes": 2.158}, "r2scan_gap_at_one_k_point_ev": 1.75, "largest_force_left_ev_angstrom": 0.039, "structure_from_learned_potential": {"lattice_angstrom": [[9.228, 5.328, 0.0], [-9.228, 5.328, 0.0], [0.0, 0.0, 48.197]], "sites_fractional": [["Si", 0.9997, 0.5054, 0.568], ["Si", 0.1675, 0.8347, 0.5696], ["Si", 0.9982, 0.0003, 0.5689], ["Si", 0.1697, 0.3369, 0.5688], ["Si", 0.3341, 0.667, 0.5676], ["Si", 0.3348, 0.1656, 0.5678], ["Si", 0.4982, 0.499, 0.5681], ["Si", 0.6656, 0.835, 0.5689], ["Si", 0.4983, 0.9956, 0.5683], ["Si", 0.6682, 0.3359, 0.5688], ["Si", 0.8292, 0.6653, 0.5682], ["Si", 0.8356, 0.1744, 0.5696], ["C", 0.1673, 0.6693, 0.5556], ["C", 0.3332, 0.9989, 0.5552], ["C", 0.1668, 0.1673, 0.5563], ["C", 0.334, 0.5, 0.5549], ["C", 0.5013, 0.8333, 0.5547], ["C", 0.5008, 0.3338, 0.5555], ["C", 0.6642, 0.6677, 0.5555], ["C", 0.8324, 0.0038, 0.5564], ["C", 0.6658, 0.1671, 0.5565], ["C", 0.8319, 0.5013, 0.5548], ["C", 0.9989, 0.8328, 0.5562], ["C", 0.0027, 0.3377, 0.556], ["Si", 0.1666, 0.6674, 0.5165], ["Si", 0.3331, 0.9994, 0.5163], ["Si", 0.1665, 0.1667, 0.5167], ["Si", 0.3334, 0.4998, 0.5161], ["Si", 0.5005, 0.8334, 0.5161], ["Si", 0.5003, 0.3334, 0.5163], ["Si", 0.666, 0.6669, 0.5164], ["Si", 0.8328, 0.0008, 0.5168], ["Si", 0.6665, 0.1667, 0.5168], ["Si", 0.833, 0.5003, 0.5161], ["Si", 1.0, 0.833, 0.5168], ["Si", 0.0006, 0.334, 0.5166], ["C", 0.1667, 0.5, 0.5034], ["C", 0.3333, 0.8333, 0.5034], ["C", 0.1667, 1.0, 0.5034], ["C", 0.3333, 0.3333, 0.5034], ["C", 0.5, 0.6667, 0.5034], ["C", 0.5, 0.1667, 0.5034], ["C", 0.6667, 0.5, 0.5034], ["C", 0.8333, 0.8333, 0.5034], ["C", 0.6667, 1.0, 0.5034], ["C", 0.8333, 0.3333, 0.5034], ["C", 0.0, 0.6667, 0.5034], ["C", 0.0, 0.1667, 0.5034], ["Si", 0.1667, 0.5, 0.4641], ["Si", 0.3333, 0.8333, 0.4641], ["Si", 0.1667, 1.0, 0.4641], ["Si", 0.3333, 0.3333, 0.4641], ["Si", 0.5, 0.6667, 0.4641], ["Si", 0.5, 0.1667, 0.4641], ["Si", 0.6667, 0.5, 0.4641], ["Si", 0.8333, 0.8333, 0.4641], ["Si", 0.6667, 1.0, 0.4641], ["Si", 0.8333, 0.3333, 0.4641], ["Si", 0.0, 0.6667, 0.4641], ["Si", 0.0, 0.1667, 0.4641], ["C", 0.1667, 0.6667, 0.451], ["C", 0.3333, 0.0, 0.451], ["C", 0.1667, 0.1667, 0.451], ["C", 0.3333, 0.5, 0.451], ["C", 0.5, 0.8333, 0.451], ["C", 0.5, 0.3333, 0.451], ["C", 0.6667, 0.6667, 0.451], ["C", 0.8333, 0.0, 0.451], ["C", 0.6667, 0.1667, 0.451], ["C", 0.8333, 0.5, 0.451], ["C", 0.0, 0.8333, 0.451], ["C", 0.0, 0.3333, 0.451], ["Si", 0.1667, 0.6667, 0.4119], ["Si", 0.3333, 0.0, 0.4119], ["Si", 0.1667, 0.1667, 0.4119], ["Si", 0.3333, 0.5, 0.4119], ["Si", 0.5, 0.8333, 0.4119], ["Si", 0.5, 0.3333, 0.4119], ["Si", 0.6667, 0.6667, 0.4119], ["Si", 0.8333, 0.0, 0.4119], ["Si", 0.6667, 0.1667, 0.4119], ["Si", 0.8333, 0.5, 0.4119], ["Si", 0.0, 0.8333, 0.4119], ["Si", 0.0, 0.3333, 0.4119], ["C", 1.0, 0.5, 0.3989], ["C", 0.1667, 0.8333, 0.3989], ["C", 0.0, 0.0, 0.3989], ["C", 0.1667, 0.3333, 0.3989], ["C", 0.3333, 0.6667, 0.3989], ["C", 0.3333, 0.1667, 0.3989], ["C", 0.5, 0.5, 0.3989], ["C", 0.6667, 0.8333, 0.3989], ["C", 0.5, 1.0, 0.3989], ["C", 0.6667, 0.3333, 0.3989], ["C", 0.8333, 0.6667, 0.3989], ["C", 0.8333, 0.1667, 0.3989], ["Si", 1.0, 0.5, 0.3596], ["Si", 0.1667, 0.8333, 0.3596], ["Si", 0.0, 0.0, 0.3596], ["Si", 0.1667, 0.3333, 0.3596], ["Si", 0.3333, 0.6667, 0.3596], ["Si", 0.3333, 0.1667, 0.3596], ["Si", 0.5, 0.5, 0.3596], ["Si", 0.6667, 0.8333, 0.3596], ["Si", 0.5, 1.0, 0.3596], ["Si", 0.6667, 0.3333, 0.3596], ["Si", 0.8333, 0.6667, 0.3596], ["Si", 0.8333, 0.1667, 0.3596], ["C", 0.1667, 0.6667, 0.3465], ["C", 0.3333, 0.0, 0.3465], ["C", 0.1667, 0.1667, 0.3465], ["C", 0.3333, 0.5, 0.3465], ["C", 0.5, 0.8333, 0.3465], ["C", 0.5, 0.3333, 0.3465], ["C", 0.6667, 0.6667, 0.3465], ["C", 0.8333, 0.0, 0.3465], ["C", 0.6667, 0.1667, 0.3465], ["C", 0.8333, 0.5, 0.3465], ["C", 0.0, 0.8333, 0.3465], ["C", 0.0, 0.3333, 0.3465], ["H", 0.1667, 0.6667, 0.3243], ["H", 0.3333, 0.0, 0.3243], ["H", 0.1667, 0.1667, 0.3243], ["H", 0.3333, 0.5, 0.3243], ["H", 0.5, 0.8333, 0.3243], ["H", 0.5, 0.3333, 0.3243], ["H", 0.6667, 0.6667, 0.3243], ["H", 0.8333, 0.0, 0.3243], ["H", 0.6667, 0.1667, 0.3243], ["H", 0.8333, 0.5, 0.3243], ["H", 0.0, 0.8333, 0.3243], ["H", 0.0, 0.3333, 0.3243], ["Si", 0.0017, 0.5094, 0.9997], ["Si", 0.1656, 0.8357, 0.0007], ["Si", 0.9987, 0.0072, 0.9985], ["Si", 0.1717, 0.3418, 0.999], ["Si", 0.3325, 0.6707, 0.0011], ["Si", 0.3314, 0.1672, 0.999], ["Si", 0.4998, 0.5066, 0.0004], ["Si", 0.6692, 0.8384, 0.0008], ["Si", 0.4998, 0.0016, 0.001], ["Si", 0.6691, 0.3352, 0.9983], ["Si", 0.8302, 0.6698, 0.0001], ["Si", 0.8336, 0.169, 0.999], ["C", 0.167, 0.6711, 0.014], ["C", 0.3329, 0.0026, 0.0133], ["C", 0.1673, 0.1713, 0.0119], ["C", 0.3342, 0.5046, 0.0139], ["C", 0.501, 0.8363, 0.0132], ["C", 0.5003, 0.3362, 0.0111], ["C", 0.666, 0.6701, 0.0138], ["C", 0.8345, 0.0051, 0.0133], ["C", 0.6674, 0.1689, 0.0126], ["C", 0.8323, 0.503, 0.0125], ["C", 0.9989, 0.8381, 0.012], ["C", 0.0011, 0.3385, 0.0113], ["Si", 0.1666, 0.6672, 0.0526], ["Si", 0.3332, 0.0005, 0.0523], ["Si", 0.1667, 0.1674, 0.0516], ["Si", 0.3334, 0.5005, 0.0525], ["Si", 0.5003, 0.8338, 0.0524], ["Si", 0.5001, 0.3337, 0.0514], ["Si", 0.6665, 0.6671, 0.0525], ["Si", 0.8338, 0.0011, 0.0522], ["Si", 0.6671, 0.1672, 0.052], ["Si", 0.8329, 0.5003, 0.0519], ["Si", 0.9996, 0.8344, 0.0518], ["Si", 0.0002, 0.3342, 0.0514], ["C", 0.1667, 0.5, 0.0652], ["C", 0.3333, 0.8333, 0.0652], ["C", 0.1667, 1.0, 0.0652], ["C", 0.3333, 0.3333, 0.0652], ["C", 0.5, 0.6667, 0.0652], ["C", 0.5, 0.1667, 0.0652], ["C", 0.6667, 0.5, 0.0652], ["C", 0.8333, 0.8333, 0.0652], ["C", 0.6667, 1.0, 0.0652], ["C", 0.8333, 0.3333, 0.0652], ["C", 0.0, 0.6667, 0.0652], ["C", 0.0, 0.1667, 0.0652], ["Si", 0.1667, 0.5, 0.1045], ["Si", 0.3333, 0.8333, 0.1045], ["Si", 0.1667, 1.0, 0.1045], ["Si", 0.3333, 0.3333, 0.1045], ["Si", 0.5, 0.6667, 0.1045], ["Si", 0.5, 0.1667, 0.1045], ["Si", 0.6667, 0.5, 0.1045], ["Si", 0.8333, 0.8333, 0.1045], ["Si", 0.6667, 1.0, 0.1045], ["Si", 0.8333, 0.3333, 0.1045], ["Si", 0.0, 0.6667, 0.1045], ["Si", 0.0, 0.1667, 0.1045], ["C", 0.1667, 0.6667, 0.1176], ["C", 0.3333, 0.0, 0.1176], ["C", 0.1667, 0.1667, 0.1176], ["C", 0.3333, 0.5, 0.1176], ["C", 0.5, 0.8333, 0.1176], ["C", 0.5, 0.3333, 0.1176], ["C", 0.6667, 0.6667, 0.1176], ["C", 0.8333, 0.0, 0.1176], ["C", 0.6667, 0.1667, 0.1176], ["C", 0.8333, 0.5, 0.1176], ["C", 0.0, 0.8333, 0.1176], ["C", 0.0, 0.3333, 0.1176], ["Si", 0.1667, 0.6667, 0.1567], ["Si", 0.3333, 0.0, 0.1567], ["Si", 0.1667, 0.1667, 0.1567], ["Si", 0.3333, 0.5, 0.1567], ["Si", 0.5, 0.8333, 0.1567], ["Si", 0.5, 0.3333, 0.1567], ["Si", 0.6667, 0.6667, 0.1567], ["Si", 0.8333, 0.0, 0.1567], ["Si", 0.6667, 0.1667, 0.1567], ["Si", 0.8333, 0.5, 0.1567], ["Si", 0.0, 0.8333, 0.1567], ["Si", 0.0, 0.3333, 0.1567], ["C", 1.0, 0.5, 0.1697], ["C", 0.1667, 0.8333, 0.1697], ["C", 0.0, 0.0, 0.1697], ["C", 0.1667, 0.3333, 0.1697], ["C", 0.3333, 0.6667, 0.1697], ["C", 0.3333, 0.1667, 0.1697], ["C", 0.5, 0.5, 0.1697], ["C", 0.6667, 0.8333, 0.1697], ["C", 0.5, 1.0, 0.1697], ["C", 0.6667, 0.3333, 0.1697], ["C", 0.8333, 0.6667, 0.1697], ["C", 0.8333, 0.1667, 0.1697], ["Si", 1.0, 0.5, 0.209], ["Si", 0.1667, 0.8333, 0.209], ["Si", 0.0, 0.0, 0.209], ["Si", 0.1667, 0.3333, 0.209], ["Si", 0.3333, 0.6667, 0.209], ["Si", 0.3333, 0.1667, 0.209], ["Si", 0.5, 0.5, 0.209], ["Si", 0.6667, 0.8333, 0.209], ["Si", 0.5, 1.0, 0.209], ["Si", 0.6667, 0.3333, 0.209], ["Si", 0.8333, 0.6667, 0.209], ["Si", 0.8333, 0.1667, 0.209], ["C", 0.1667, 0.6667, 0.2221], ["C", 0.3333, 0.0, 0.2221], ["C", 0.1667, 0.1667, 0.2221], ["C", 0.3333, 0.5, 0.2221], ["C", 0.5, 0.8333, 0.2221], ["C", 0.5, 0.3333, 0.2221], ["C", 0.6667, 0.6667, 0.2221], ["C", 0.8333, 0.0, 0.2221], ["C", 0.6667, 0.1667, 0.2221], ["C", 0.8333, 0.5, 0.2221], ["C", 0.0, 0.8333, 0.2221], ["C", 0.0, 0.3333, 0.2221], ["H", 0.1667, 0.6667, 0.2443], ["H", 0.3333, 0.0, 0.2443], ["H", 0.1667, 0.1667, 0.2443], ["H", 0.3333, 0.5, 0.2443], ["H", 0.5, 0.8333, 0.2443], ["H", 0.5, 0.3333, 0.2443], ["H", 0.6667, 0.6667, 0.2443], ["H", 0.8333, 0.0, 0.2443], ["H", 0.6667, 0.1667, 0.2443], ["H", 0.8333, 0.5, 0.2443], ["H", 0.0, 0.8333, 0.2443], ["H", 0.0, 0.3333, 0.2443], ["O", 0.319, 0.8295, 0.6442], ["O", 0.2927, 0.1214, 0.8316], ["Hf", 0.0497, 0.8871, 0.6843], ["Nb", 0.8472, 0.0879, 0.6853], ["O", 0.5047, 0.1416, 0.9195], ["Nb", 0.5137, 0.3413, 0.8302], ["O", 0.1992, 0.3688, 0.9655], ["O", 0.7232, 0.0561, 0.9189], ["O", 0.9008, 0.9596, 0.6659], ["O", 0.3863, 0.8995, 0.701], ["O", 0.8499, 0.2204, 0.6599], ["O", 0.4867, 0.8984, 0.8014], ["O", 0.9858, 0.6234, 0.8222], ["O", 0.8473, 0.2085, 0.6031], ["Nb", 0.3216, 0.4196, 0.6338], ["O", 0.828, 0.1605, 0.9648], ["O", 0.664, 0.8346, 0.6038], ["O", 0.6165, 0.9366, 0.6608], ["O", 0.5167, 0.1162, 0.6473], ["O", 0.0987, 0.2258, 0.8131], ["O", 0.206, 0.5558, 0.8134], ["Hf", 0.722, 0.2355, 0.9321], ["O", 0.4948, 0.2002, 0.695], ["Nb", 0.5346, 0.0386, 0.6861], ["Nb", 0.8792, 0.0478, 0.9339], ["O", 0.9899, 0.911, 0.8169], ["O", 0.824, 0.6528, 0.8614], ["O", 0.5661, 0.3944, 0.867], ["Hf", 0.252, 0.414, 0.7925], ["O", 0.1499, 0.3768, 0.7561], ["Nb", 0.3621, 0.018, 0.9424], ["O", 0.3237, 0.1444, 0.9648], ["O", 0.3437, 0.6655, 0.6007], ["O", 0.2712, 0.405, 0.9102], ["O", 0.6827, 0.3532, 0.6028], ["Nb", 0.5693, 0.7855, 0.79], ["Nb", 0.7423, 0.5075, 0.8886], ["O", 0.9893, 0.5156, 0.6017], ["O", 0.6805, 0.8417, 0.9668], ["O", 0.9456, 0.3528, 0.9252], ["Nb", 0.6531, 0.4902, 0.6309], ["O", 0.3261, 0.6699, 0.9671], ["Nb", 0.0842, 0.3754, 0.9012], ["Hf", 0.1683, 0.2239, 0.7394], ["O", 0.7001, 0.865, 0.7589], ["O", 0.2443, 0.8645, 0.9183], ["Nb", 0.8702, 0.8516, 0.7529], ["O", 0.3928, 0.6001, 0.6486], ["Nb", 0.3408, 0.2288, 0.686], ["O", 0.0288, 0.0295, 0.7627], ["O", 0.5097, 0.6735, 0.9238], ["O", 0.0793, 0.474, 0.8682], ["Nb", 0.3476, 0.0223, 0.6283], ["Nb", 0.6866, 0.7008, 0.9408], ["Nb", 0.1356, 0.6245, 0.8394], ["O", 0.1705, 0.8375, 0.9665], ["Nb", 0.8805, 0.3576, 0.6307], ["O", 0.6805, 0.6569, 0.6468], ["Hf", 0.1035, 0.6893, 0.643], ["O", 0.4727, 0.3677, 0.65], ["O", 0.9815, 0.989, 0.6023], ["O", 0.8241, 0.8588, 0.9199], ["O", 0.6783, 0.7603, 0.8161], ["O", 0.2569, 0.9686, 0.7884], ["O", 0.0103, 0.1648, 0.906], ["O", 0.1886, 0.349, 0.6029], ["O", 0.4856, 0.972, 0.6021], ["O", 0.4947, 0.4848, 0.6027], ["O", 0.4994, 0.5306, 0.9661], ["Hf", 0.8351, 0.6955, 0.8204], ["O", 0.9519, 0.6306, 0.9121], ["O", 0.6795, 0.326, 0.9647], ["O", 0.9898, 0.0243, 0.9649], ["O", 0.7971, 0.4631, 0.6485], ["O", 0.9933, 0.1686, 0.7098], ["O", 0.49, 0.9951, 0.9665], ["O", 0.5401, 0.1761, 0.8186], ["O", 0.2164, 0.2879, 0.6602], ["O", 0.6763, 0.4837, 0.8132], ["O", 0.395, 0.4128, 0.8209], ["O", 0.2766, 0.239, 0.775], ["O", 0.0985, 0.7346, 0.6822], ["Nb", 0.1457, 0.0857, 0.8051], ["Nb", 0.34, 0.5333, 0.9417], ["O", 0.8057, 0.6592, 0.6021], ["O", 0.7564, 0.3457, 0.8952], ["O", 0.3442, 0.1557, 0.6018], ["O", 0.8546, 0.7111, 0.7753], ["Nb", 0.0979, 0.6768, 0.9358], ["Hf", 0.4856, 0.803, 0.6304], ["Hf", 0.8444, 0.8443, 0.6291], ["O", 0.6981, 0.0695, 0.7088], ["O", 0.2734, 0.8248, 0.8427], ["O", 0.0112, 0.5435, 0.9664], ["O", 0.6563, 0.5363, 0.919], ["Nb", 0.376, 0.9879, 0.816], ["O", 0.1779, 0.8432, 0.6037], ["O", 0.9016, 0.823, 0.7159], ["O", 0.3436, 0.3466, 0.7133], ["O", 0.9829, 0.7904, 0.6444], ["O", 0.0577, 0.4799, 0.6473], ["O", 0.1959, 0.5801, 0.9205], ["O", 0.2344, 0.0369, 0.6569], ["O", 0.8127, 0.6729, 0.9663], ["O", 0.4298, 0.6104, 0.7783], ["O", 0.186, 0.0736, 0.7067]]}, "structure_after_r2scan": {"lattice_angstrom": [[9.228, 5.328, 0.0], [-9.228, 5.328, 0.0], [0.0, 0.0, 48.197]], "sites_fractional": [["Si", 0.9995, 0.5027, 0.5685], ["Si", 0.1697, 0.8336, 0.5689], ["Si", 0.9984, 0.9978, 0.5692], ["Si", 0.1703, 0.3346, 0.569], ["Si", 0.3328, 0.6652, 0.5683], ["Si", 0.3351, 0.1639, 0.5675], ["Si", 0.4983, 0.4965, 0.5684], ["Si", 0.6667, 0.8322, 0.5688], ["Si", 0.5008, 0.9947, 0.5679], ["Si", 0.6654, 0.3331, 0.5676], ["Si", 0.829, 0.6606, 0.5678], ["Si", 0.8362, 0.1725, 0.5696], ["C", 0.1668, 0.6667, 0.5556], ["C", 0.3349, 0.9982, 0.555], ["C", 0.1666, 0.1651, 0.5565], ["C", 0.3342, 0.4994, 0.5555], ["C", 0.5012, 0.8303, 0.5551], ["C", 0.499, 0.3321, 0.5549], ["C", 0.6648, 0.6652, 0.5556], ["C", 0.8329, 0.002, 0.5567], ["C", 0.6668, 0.1657, 0.5562], ["C", 0.8326, 0.4981, 0.5547], ["C", 0.9995, 0.8306, 0.5564], ["C", 0.0033, 0.336, 0.5563], ["Si", 0.1665, 0.6666, 0.5165], ["Si", 0.3335, 0.9994, 0.5162], ["Si", 0.1664, 0.1663, 0.5167], ["Si", 0.3336, 0.4998, 0.5164], ["Si", 0.5004, 0.8326, 0.5162], ["Si", 0.4997, 0.3332, 0.5161], ["Si", 0.6658, 0.6663, 0.5164], ["Si", 0.8329, 0.0005, 0.5169], ["Si", 0.6667, 0.1663, 0.5166], ["Si", 0.8334, 0.4998, 0.516], ["Si", 1.0, 0.8326, 0.5168], ["Si", 0.0008, 0.3339, 0.5167], ["C", 0.1667, 0.5, 0.5034], ["C", 0.3333, 0.8333, 0.5034], ["C", 0.1667, 1.0, 0.5034], ["C", 0.3333, 0.3333, 0.5034], ["C", 0.5, 0.6667, 0.5034], ["C", 0.5, 0.1667, 0.5034], ["C", 0.6667, 0.5, 0.5034], ["C", 0.8333, 0.8333, 0.5034], ["C", 0.6667, 1.0, 0.5034], ["C", 0.8333, 0.3333, 0.5034], ["C", 0.0, 0.6667, 0.5034], ["C", 0.0, 0.1667, 0.5034], ["Si", 0.1667, 0.5, 0.4641], ["Si", 0.3333, 0.8333, 0.4641], ["Si", 0.1667, 1.0, 0.4641], ["Si", 0.3333, 0.3333, 0.4641], ["Si", 0.5, 0.6667, 0.4641], ["Si", 0.5, 0.1667, 0.4641], ["Si", 0.6667, 0.5, 0.4641], ["Si", 0.8333, 0.8333, 0.4641], ["Si", 0.6667, 1.0, 0.4641], ["Si", 0.8333, 0.3333, 0.4641], ["Si", 0.0, 0.6667, 0.4641], ["Si", 0.0, 0.1667, 0.4641], ["C", 0.1667, 0.6667, 0.451], ["C", 0.3333, 0.0, 0.451], ["C", 0.1667, 0.1667, 0.451], ["C", 0.3333, 0.5, 0.451], ["C", 0.5, 0.8333, 0.451], ["C", 0.5, 0.3333, 0.451], ["C", 0.6667, 0.6667, 0.451], ["C", 0.8333, 0.0, 0.451], ["C", 0.6667, 0.1667, 0.451], ["C", 0.8333, 0.5, 0.451], ["C", 0.0, 0.8333, 0.451], ["C", 0.0, 0.3333, 0.451], ["Si", 0.1667, 0.6667, 0.4119], ["Si", 0.3333, 0.0, 0.4119], ["Si", 0.1667, 0.1667, 0.4119], ["Si", 0.3333, 0.5, 0.4119], ["Si", 0.5, 0.8333, 0.4119], ["Si", 0.5, 0.3333, 0.4119], ["Si", 0.6667, 0.6667, 0.4119], ["Si", 0.8333, 0.0, 0.4119], ["Si", 0.6667, 0.1667, 0.4119], ["Si", 0.8333, 0.5, 0.4119], ["Si", 0.0, 0.8333, 0.4119], ["Si", 0.0, 0.3333, 0.4119], ["C", 1.0, 0.5, 0.3989], ["C", 0.1667, 0.8333, 0.3989], ["C", 0.0, 0.0, 0.3989], ["C", 0.1667, 0.3333, 0.3989], ["C", 0.3333, 0.6667, 0.3989], ["C", 0.3333, 0.1667, 0.3989], ["C", 0.5, 0.5, 0.3989], ["C", 0.6667, 0.8333, 0.3989], ["C", 0.5, 1.0, 0.3989], ["C", 0.6667, 0.3333, 0.3989], ["C", 0.8333, 0.6667, 0.3989], ["C", 0.8333, 0.1667, 0.3989], ["Si", 1.0, 0.5, 0.3596], ["Si", 0.1667, 0.8333, 0.3596], ["Si", 0.0, 0.0, 0.3596], ["Si", 0.1667, 0.3333, 0.3596], ["Si", 0.3333, 0.6667, 0.3596], ["Si", 0.3333, 0.1667, 0.3596], ["Si", 0.5, 0.5, 0.3596], ["Si", 0.6667, 0.8333, 0.3596], ["Si", 0.5, 1.0, 0.3596], ["Si", 0.6667, 0.3333, 0.3596], ["Si", 0.8333, 0.6667, 0.3596], ["Si", 0.8333, 0.1667, 0.3596], ["C", 0.1667, 0.6667, 0.3465], ["C", 0.3333, 0.0, 0.3465], ["C", 0.1667, 0.1667, 0.3465], ["C", 0.3333, 0.5, 0.3465], ["C", 0.5, 0.8333, 0.3465], ["C", 0.5, 0.3333, 0.3465], ["C", 0.6667, 0.6667, 0.3465], ["C", 0.8333, 0.0, 0.3465], ["C", 0.6667, 0.1667, 0.3465], ["C", 0.8333, 0.5, 0.3465], ["C", 0.0, 0.8333, 0.3465], ["C", 0.0, 0.3333, 0.3465], ["H", 0.1667, 0.6667, 0.3243], ["H", 0.3333, 0.0, 0.3243], ["H", 0.1667, 0.1667, 0.3243], ["H", 0.3333, 0.5, 0.3243], ["H", 0.5, 0.8333, 0.3243], ["H", 0.5, 0.3333, 0.3243], ["H", 0.6667, 0.6667, 0.3243], ["H", 0.8333, 0.0, 0.3243], ["H", 0.6667, 0.1667, 0.3243], ["H", 0.8333, 0.5, 0.3243], ["H", 0.0, 0.8333, 0.3243], ["H", 0.0, 0.3333, 0.3243], ["Si", 0.0009, 0.5064, 0.0], ["Si", 0.165, 0.832, 0.0008], ["Si", 0.9978, 0.0031, 0.9993], ["Si", 0.1707, 0.3377, 0.9998], ["Si", 0.3315, 0.6672, 0.001], ["Si", 0.3301, 0.1635, 0.9994], ["Si", 0.4988, 0.5023, 0.0006], ["Si", 0.6695, 0.8344, 0.9999], ["Si", 0.4991, 0.9994, 0.001], ["Si", 0.6689, 0.3318, 0.999], ["Si", 0.8285, 0.6644, 0.0003], ["Si", 0.8311, 0.1635, 0.0001], ["C", 0.1669, 0.6682, 0.0141], ["C", 0.3321, 0.9995, 0.0134], ["C", 0.1665, 0.1679, 0.0123], ["C", 0.334, 0.5021, 0.014], ["C", 0.5011, 0.8336, 0.0125], ["C", 0.4995, 0.3328, 0.0112], ["C", 0.6651, 0.6669, 0.0137], ["C", 0.833, 0.0002, 0.0137], ["C", 0.666, 0.1657, 0.0132], ["C", 0.8319, 0.4999, 0.013], ["C", 0.9978, 0.834, 0.012], ["C", 0.9997, 0.3351, 0.0114], ["Si", 0.1666, 0.6668, 0.0526], ["Si", 0.333, 0.9999, 0.0524], ["Si", 0.1666, 0.1668, 0.0518], ["Si", 0.3335, 0.5004, 0.0526], ["Si", 0.5005, 0.8333, 0.0521], ["Si", 0.4999, 0.3331, 0.0515], ["Si", 0.6663, 0.6668, 0.0524], ["Si", 0.8331, 0.9998, 0.0523], ["Si", 0.6666, 0.1664, 0.0522], ["Si", 0.8329, 0.4998, 0.0521], ["Si", 0.9993, 0.8334, 0.0518], ["Si", 0.9999, 0.3337, 0.0516], ["C", 0.1667, 0.5, 0.0652], ["C", 0.3333, 0.8333, 0.0652], ["C", 0.1667, 1.0, 0.0652], ["C", 0.3333, 0.3333, 0.0652], ["C", 0.5, 0.6667, 0.0652], ["C", 0.5, 0.1667, 0.0652], ["C", 0.6667, 0.5, 0.0652], ["C", 0.8333, 0.8333, 0.0652], ["C", 0.6667, 1.0, 0.0652], ["C", 0.8333, 0.3333, 0.0652], ["C", 0.0, 0.6667, 0.0652], ["C", 0.0, 0.1667, 0.0652], ["Si", 0.1667, 0.5, 0.1045], ["Si", 0.3333, 0.8333, 0.1045], ["Si", 0.1667, 1.0, 0.1045], ["Si", 0.3333, 0.3333, 0.1045], ["Si", 0.5, 0.6667, 0.1045], ["Si", 0.5, 0.1667, 0.1045], ["Si", 0.6667, 0.5, 0.1045], ["Si", 0.8333, 0.8333, 0.1045], ["Si", 0.6667, 1.0, 0.1045], ["Si", 0.8333, 0.3333, 0.1045], ["Si", 0.0, 0.6667, 0.1045], ["Si", 0.0, 0.1667, 0.1045], ["C", 0.1667, 0.6667, 0.1176], ["C", 0.3333, 0.0, 0.1176], ["C", 0.1667, 0.1667, 0.1176], ["C", 0.3333, 0.5, 0.1176], ["C", 0.5, 0.8333, 0.1176], ["C", 0.5, 0.3333, 0.1176], ["C", 0.6667, 0.6667, 0.1176], ["C", 0.8333, 0.0, 0.1176], ["C", 0.6667, 0.1667, 0.1176], ["C", 0.8333, 0.5, 0.1176], ["C", 0.0, 0.8333, 0.1176], ["C", 0.0, 0.3333, 0.1176], ["Si", 0.1667, 0.6667, 0.1567], ["Si", 0.3333, 0.0, 0.1567], ["Si", 0.1667, 0.1667, 0.1567], ["Si", 0.3333, 0.5, 0.1567], ["Si", 0.5, 0.8333, 0.1567], ["Si", 0.5, 0.3333, 0.1567], ["Si", 0.6667, 0.6667, 0.1567], ["Si", 0.8333, 0.0, 0.1567], ["Si", 0.6667, 0.1667, 0.1567], ["Si", 0.8333, 0.5, 0.1567], ["Si", 0.0, 0.8333, 0.1567], ["Si", 0.0, 0.3333, 0.1567], ["C", 1.0, 0.5, 0.1697], ["C", 0.1667, 0.8333, 0.1697], ["C", 0.0, 0.0, 0.1697], ["C", 0.1667, 0.3333, 0.1697], ["C", 0.3333, 0.6667, 0.1697], ["C", 0.3333, 0.1667, 0.1697], ["C", 0.5, 0.5, 0.1697], ["C", 0.6667, 0.8333, 0.1697], ["C", 0.5, 1.0, 0.1697], ["C", 0.6667, 0.3333, 0.1697], ["C", 0.8333, 0.6667, 0.1697], ["C", 0.8333, 0.1667, 0.1697], ["Si", 1.0, 0.5, 0.209], ["Si", 0.1667, 0.8333, 0.209], ["Si", 0.0, 0.0, 0.209], ["Si", 0.1667, 0.3333, 0.209], ["Si", 0.3333, 0.6667, 0.209], ["Si", 0.3333, 0.1667, 0.209], ["Si", 0.5, 0.5, 0.209], ["Si", 0.6667, 0.8333, 0.209], ["Si", 0.5, 1.0, 0.209], ["Si", 0.6667, 0.3333, 0.209], ["Si", 0.8333, 0.6667, 0.209], ["Si", 0.8333, 0.1667, 0.209], ["C", 0.1667, 0.6667, 0.2221], ["C", 0.3333, 0.0, 0.2221], ["C", 0.1667, 0.1667, 0.2221], ["C", 0.3333, 0.5, 0.2221], ["C", 0.5, 0.8333, 0.2221], ["C", 0.5, 0.3333, 0.2221], ["C", 0.6667, 0.6667, 0.2221], ["C", 0.8333, 0.0, 0.2221], ["C", 0.6667, 0.1667, 0.2221], ["C", 0.8333, 0.5, 0.2221], ["C", 0.0, 0.8333, 0.2221], ["C", 0.0, 0.3333, 0.2221], ["H", 0.1667, 0.6667, 0.2443], ["H", 0.3333, 0.0, 0.2443], ["H", 0.1667, 0.1667, 0.2443], ["H", 0.3333, 0.5, 0.2443], ["H", 0.5, 0.8333, 0.2443], ["H", 0.5, 0.3333, 0.2443], ["H", 0.6667, 0.6667, 0.2443], ["H", 0.8333, 0.0, 0.2443], ["H", 0.6667, 0.1667, 0.2443], ["H", 0.8333, 0.5, 0.2443], ["H", 0.0, 0.8333, 0.2443], ["H", 0.0, 0.3333, 0.2443], ["O", 0.3357, 0.8339, 0.644], ["O", 0.3029, 0.0494, 0.8293], ["Hf", 0.0525, 0.8545, 0.6812], ["Nb", 0.8314, 0.0518, 0.6846], ["O", 0.5022, 0.1392, 0.9203], ["Nb", 0.5232, 0.2702, 0.8297], ["O", 0.1993, 0.3619, 0.9664], ["O", 0.7064, 0.031, 0.9214], ["O", 0.896, 0.9279, 0.6657], ["O", 0.3857, 0.8929, 0.7025], ["O", 0.8824, 0.2087, 0.6612], ["O", 0.4942, 0.8214, 0.7998], ["O", 0.9954, 0.552, 0.8154], ["O", 0.8489, 0.2036, 0.6035], ["Nb", 0.3257, 0.4152, 0.6334], ["O", 0.8164, 0.1421, 0.9663], ["O", 0.6661, 0.8266, 0.6039], ["O", 0.6258, 0.9269, 0.6621], ["O", 0.5282, 0.1157, 0.647], ["O", 0.1053, 0.1441, 0.814], ["O", 0.2151, 0.4757, 0.818], ["Hf", 0.7149, 0.2144, 0.9349], ["O", 0.4885, 0.1897, 0.695], ["Nb", 0.53, 0.0323, 0.6865], ["Nb", 0.8593, 0.0164, 0.9361], ["O", 0.0013, 0.8325, 0.8129], ["O", 0.8437, 0.5958, 0.8568], ["O", 0.5794, 0.3477, 0.8653], ["Hf", 0.2473, 0.3361, 0.7934], ["O", 0.1227, 0.2988, 0.7604], ["Nb", 0.3573, 0.0135, 0.9424], ["O", 0.3201, 0.1389, 0.9652], ["O", 0.3356, 0.6661, 0.6019], ["O", 0.2572, 0.3821, 0.912], ["O", 0.6645, 0.3447, 0.6013], ["Nb", 0.5681, 0.7044, 0.7867], ["Nb", 0.7514, 0.4775, 0.8871], ["O", 0.9923, 0.5124, 0.6026], ["O", 0.6851, 0.8334, 0.9659], ["O", 0.9443, 0.3336, 0.93], ["Nb", 0.656, 0.4716, 0.6306], ["O", 0.3227, 0.6623, 0.9669], ["Nb", 0.0663, 0.3421, 0.9035], ["Hf", 0.1441, 0.1582, 0.7392], ["O", 0.6923, 0.7813, 0.7548], ["O", 0.2423, 0.856, 0.9185], ["Nb", 0.8685, 0.7789, 0.7488], ["O", 0.4052, 0.5973, 0.6484], ["Nb", 0.3277, 0.2069, 0.6851], ["O", 0.0215, 0.9544, 0.761], ["O", 0.5034, 0.6556, 0.9237], ["O", 0.061, 0.4341, 0.8694], ["Nb", 0.3615, 0.0241, 0.627], ["Nb", 0.6775, 0.6716, 0.9399], ["Nb", 0.1348, 0.5606, 0.8376], ["O", 0.1722, 0.8328, 0.9666], ["Nb", 0.9034, 0.3463, 0.6329], ["O", 0.6882, 0.6398, 0.6471], ["Hf", 0.1239, 0.6814, 0.6374], ["O", 0.4728, 0.3561, 0.649], ["O", 0.9828, 0.9832, 0.6026], ["O", 0.8159, 0.8351, 0.9203], ["O", 0.6822, 0.6813, 0.8119], ["O", 0.2772, 0.9066, 0.7855], ["O", 0.9932, 0.1374, 0.9079], ["O", 0.1888, 0.3452, 0.6032], ["O", 0.4947, 0.9736, 0.6018], ["O", 0.494, 0.4819, 0.6031], ["O", 0.4977, 0.5211, 0.9662], ["Hf", 0.8424, 0.6192, 0.8146], ["O", 0.9485, 0.6137, 0.9125], ["O", 0.681, 0.321, 0.9656], ["O", 0.9871, 0.0153, 0.9655], ["O", 0.7997, 0.4341, 0.6479], ["O", 0.9593, 0.0939, 0.7128], ["O", 0.4915, 0.9981, 0.9664], ["O", 0.5527, 0.1026, 0.8203], ["O", 0.2211, 0.2816, 0.6603], ["O", 0.6835, 0.4043, 0.811], ["O", 0.402, 0.3351, 0.8192], ["O", 0.2691, 0.1675, 0.7724], ["O", 0.1117, 0.7117, 0.6773], ["Nb", 0.1561, 0.0113, 0.8025], ["Nb", 0.3314, 0.5215, 0.9418], ["O", 0.8043, 0.645, 0.6016], ["O", 0.7671, 0.3221, 0.8973], ["O", 0.3464, 0.1543, 0.6016], ["O", 0.8566, 0.6359, 0.7703], ["Nb", 0.0988, 0.6682, 0.9356], ["Hf", 0.4945, 0.7985, 0.6303], ["Hf", 0.8496, 0.8264, 0.628], ["O", 0.6958, 0.07, 0.7078], ["O", 0.2757, 0.7602, 0.8402], ["O", 0.01, 0.5403, 0.9667], ["O", 0.659, 0.526, 0.9146], ["Nb", 0.3902, 0.9186, 0.8139], ["O", 0.1895, 0.8422, 0.603], ["O", 0.9053, 0.7592, 0.7122], ["O", 0.3154, 0.3055, 0.7146], ["O", 0.9918, 0.7719, 0.6411], ["O", 0.0856, 0.472, 0.6458], ["O", 0.1878, 0.5637, 0.9209], ["O", 0.2397, 0.0249, 0.6558], ["O", 0.8053, 0.6559, 0.9664], ["O", 0.4228, 0.5282, 0.7772], ["O", 0.1792, 0.0382, 0.705]]}, "definitions": "The barrier for holes is the channel's valence edge less the insulator's, and that for electrons is the insulator's conduction edge less the channel's. By our own rule, the glass's valence edge passes over one filled level for every 20 anions, which in oxides usually puts it 0.2 to 0.7 eV under the highest, and with nitrogen can put it further. Its conduction edge passes over up to as many empty levels that are spread over fewer than ten atoms.", "run_times": ["r²SCAN and HSE06 on the channel's crystal (8 atoms): 8 s on 16 vCPUs (Intel Xeon).", "melt, quench and vibrations of the glass with PET-MAD, 6 runs (97 atoms): 1,146 to 1,656 s each on 4 vCPUs (Intel Xeon).", "r²SCAN relaxation of the glass in the DFT code, 6 runs (97 atoms): 334 to 784 s each on 16 vCPUs (AMD EPYC).", "levels of the glass in the DFT code, once with HSE06 and twice with dielectric-dependent PBE0, 6 runs (97 atoms): 303 to 665 s each on 16 vCPUs (AMD EPYC, Intel Xeon).", "melt and quench of the insulator on the channel with PET-MAD, 10 runs (274 atoms): 1,263 to 2,039 s each on 16 vCPUs (AMD EPYC).", "r²SCAN relaxation of the stack in the DFT code, 10 runs (370 atoms): 253 to 561 s each on 16 vCPUs (AMD EPYC, Intel Xeon)."]}